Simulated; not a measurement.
{"material": "amorphous Al₁O₁.₂₉N₀.₁₄ on monolayer WSe₂", "family": "amorphous insulators on monolayer channels", "design": {"channel": "WSe2", "host": "Al", "guest": null, "share": 0.5, "nitrogen": 0.1}, "what": "one periodic stack of amorphous Al₁O₁.₂₉N₀.₁₄ and monolayer WSe₂, with two interfaces", "formula": "Al61W12H8N9O82Se24", "method": "A stack is periodic, with one perfect trigonal prismatic sheet of 12 formula units between the two faces of a film of the insulator. The film was melted and quenched alone by the learned potential PET-MAD, with every mass set to 25 u, and four hydrogens on each face, which extra anions balance (two H₂O in an oxide). Restraints kept it within 21 Å, the anions apart, and each hydrogen on an anion near its face. That potential, with D3's dispersion, laid the sheet on the film and set the stack's height. Then r²SCAN+rVV10 relaxed its atoms for up to about eight steps at Γ, and r²SCAN at one other k-point lined up the sheet and the film's middle by the potentials at their atoms. The insulator's edges are medians over 6 cells of the glass alone, which PET-MAD quenched and r²SCAN relaxed. They are from PBE0 with 1/ε∞ of exact exchange, in one snapshot of PET-MAD's zero-point and 300 K vibrations. The sheet is cut from the 2H crystal, as r²SCAN+rVV10 relaxes that. Its edges are the free sheet's in HSE06, each moved as spin–orbit coupling moves r²SCAN's. The code is our DFT code, but for the crystal, the spin–orbit shifts and the glass's ε∞, which are VASP's.", "check_against_measurements": {"summary": "This method failed its check, against 20 barriers for holes by photoemission on MoS₂ and WS₂ of one or more layers. A change of insulator was 1.31 eV off (root mean square), where 0.5 was allowed and predicting no change gives 1.28. The values were 1.0 eV off, and the worst, one each of TiO₂ and ZnO, 2.5 eV. Three changes of channel on silica were 0.95 eV off, against 0.57. Six conduction edges by internal photoemission were from 0.4 eV too low to 1.4 eV too high. These figures are from before hydrogen was tethered to the anions in the melt. The channel's gap, which the barrier for electrons subtracts, is unchecked, as are the density, the permittivity and the bonds.", "properties": {}}, "caveats": ["The barriers rest on the dipoles of the film's faces, which the potential and the assumed amount of hydrogen set, and the standard errors leave that out. The potential feels no long-range field, and nothing keeps a film unpolarised. So a stack's barriers are for the film's middle, between faces whose own can differ by 2 eV. An insulator that is grown on a sheet may meet it quite differently, and its screening of the sheet's gap isn't included.", "A stack has a gap if r²SCAN gives it over 0.3 eV at its one k-point. The others are averaged in, and the mean is unsound if they are the majority.", "By our own rule, a cell is partly crystallised if its cations' strongest Bragg peak is over half a perfect crystal's. Glassy ones have 0.15 to 0.4 of it, and some lie between.", "The hybrid's gaps of these glasses can miss those of real films by about 2 eV either way. Silica's is 9.9 eV against a measured 8.9 (Afanas'ev and Stesmans, 2000).", "The quick quench leaves defects in some films, such as molecules of water, or silicon with under four anions."], "this_stack": {"electron_barrier_ev": 0.644, "hole_barrier_ev": 4.075, "r2scan_gap_at_one_k_point_ev": 2.25}, "mean_of_all_stacks": {"electron_barrier_ev": 1.203, "hole_barrier_ev": 3.514, "percent_with_a_gap": 100.0}, "partly_crystallised": false, "strongest_bragg_peak_of_the_cations": 0.303, "closest_pair_across_without_hydrogen": {"atoms": "Se–O", "angstrom": 2.99}, "hydrogens_on_no_anion": 0, "quench_ps": 14.4, "structure_from_learned_potential": {"lattice_angstrom": [[11.424, 0.0, 0.0], [-5.712, 9.894, 0.0], [0.0, 0.0, 26.61]], "sites_fractional": [["W", 0.1703, 0.6913, 0.0566], ["Se", 0.8348, 0.3561, 0.9954], ["Se", 0.8375, 0.3589, 0.1201], ["W", 0.3356, 0.0237, 0.0585], ["Se", 0.0016, 0.6912, 0.9951], ["Se", 0.003, 0.6901, 0.1188], ["W", 0.1678, 0.1897, 0.0581], ["Se", 0.8351, 0.8568, 0.9953], ["Se", 0.8344, 0.8569, 0.1212], ["W", 0.3364, 0.5238, 0.0572], ["Se", 0.0018, 0.1895, 0.9954], ["Se", 0.002, 0.1915, 0.1203], ["W", 0.5032, 0.8573, 0.0581], ["Se", 0.1698, 0.5235, 0.9943], ["Se", 0.1706, 0.526, 0.1186], ["W", 0.5021, 0.3566, 0.0583], ["Se", 0.1671, 0.0226, 0.9967], ["Se", 0.1685, 0.024, 0.121], ["W", 0.6691, 0.6908, 0.0581], ["Se", 0.3354, 0.3552, 0.9952], ["Se", 0.3346, 0.3569, 0.1201], ["W", 0.835, 0.0229, 0.0583], ["Se", 0.5035, 0.6908, 0.9952], ["Se", 0.5016, 0.6893, 0.1204], ["W", 0.6694, 0.19, 0.0588], ["Se", 0.3375, 0.859, 0.9952], ["Se", 0.3353, 0.8561, 0.1204], ["W", 0.8347, 0.5235, 0.0573], ["Se", 0.5035, 0.1905, 0.9967], ["Se", 0.5022, 0.1903, 0.1212], ["W", 0.0004, 0.8574, 0.0585], ["Se", 0.6676, 0.5232, 0.9954], ["Se", 0.6688, 0.5236, 0.1204], ["W", 0.003, 0.3577, 0.0573], ["Se", 0.6696, 0.0243, 0.9958], ["Se", 0.6689, 0.0231, 0.1213], ["O", 0.2737, 0.4223, 0.758], ["O", 0.8542, 0.4741, 0.5818], ["Al", 0.1994, 0.3266, 0.4463], ["O", 0.66, 0.3171, 0.3114], ["O", 0.8854, 0.526, 0.6852], ["O", 0.0599, 0.4719, 0.5118], ["Al", 0.1383, 0.7656, 0.3825], ["Al", 0.4855, 0.5436, 0.4975], ["Al", 0.801, 0.032, 0.3514], ["Al", 0.6716, 0.1866, 0.2745], ["O", 0.6312, 0.6728, 0.7481], ["O", 0.7958, 0.6241, 0.2964], ["O", 0.1164, 0.9889, 0.5519], ["Al", 0.4733, 0.2954, 0.557], ["O", 0.092, 0.7208, 0.5492], ["O", 0.2549, 0.4736, 0.8483], ["O", 0.5191, 0.0721, 0.2482], ["O", 0.8955, 0.7241, 0.7974], ["O", 0.707, 0.4935, 0.3852], ["Al", 0.1585, 0.5941, 0.3219], ["Al", 0.8443, 0.8183, 0.8363], ["O", 0.5825, 0.2324, 0.5817], ["O", 0.8934, 0.8783, 0.6968], ["O", 0.8057, 0.2501, 0.5147], ["Al", 0.7653, 0.3914, 0.7228], ["O", 0.1659, 0.2803, 0.6699], ["O", 0.4302, 0.7378, 0.6961], ["O", 0.1004, 0.4053, 0.2169], ["Al", 0.5613, 0.6187, 0.8122], ["Al", 0.4096, 0.0119, 0.4229], ["Al", 0.2908, 0.3596, 0.8204], ["O", 0.2678, 0.4342, 0.3938], ["O", 0.238, 0.91, 0.8248], ["Al", 0.7595, 0.2908, 0.57], ["Al", 0.6575, 0.8484, 0.5545], ["N", 0.5136, 0.494, 0.3288], ["O", 0.6319, 0.4284, 0.7341], ["O", 0.8865, 0.7449, 0.5067], ["O", 0.4319, 0.2172, 0.5012], ["Al", 0.9691, 0.5567, 0.5292], ["O", 0.5289, 0.7022, 0.5968], ["O", 0.4583, 0.6943, 0.796], ["Al", 0.9634, 0.6878, 0.2739], ["O", 0.3177, 0.241, 0.5908], ["O", 0.5109, 0.6854, 0.395], ["Al", 0.1547, 0.0444, 0.4057], ["Al", 0.493, 0.3145, 0.7732], ["O", 0.53, 0.4756, 0.5521], ["Al", 0.5535, 0.5638, 0.6095], ["O", 0.9467, 0.8206, 0.2471], ["O", 0.3077, 0.704, 0.5288], ["O", 0.9461, 0.7603, 0.6123], ["O", 0.787, 0.9117, 0.6041], ["O", 0.9722, 0.7019, 0.4082], ["Al", 0.2809, 0.567, 0.7933], ["O", 0.8828, 0.4724, 0.7762], ["O", 0.2916, 0.7394, 0.6293], ["Al", 0.8611, 0.0059, 0.7295], ["O", 0.8063, 0.2708, 0.2343], ["O", 0.3229, 0.0916, 0.9052], ["Al", 0.8702, 0.094, 0.5786], ["Al", 0.4608, 0.8201, 0.4994], ["O", 0.2575, 0.4848, 0.595], ["Al", 0.4435, 0.2749, 0.4416], ["Al", 0.708, 0.097, 0.6769], ["Al", 0.8516, 0.5846, 0.6298], ["Al", 0.6085, 0.5544, 0.7016], ["O", 0.5338, 0.999, 0.6514], ["O", 0.3613, 0.2413, 0.7259], ["O", 0.2279, 0.0185, 0.6548], ["Al", 0.8564, 0.517, 0.4141], ["Al", 0.0706, 0.128, 0.3071], ["Al", 0.0091, 0.8214, 0.5512], ["Al", 0.6608, 0.4677, 0.3196], ["Al", 0.2387, 0.4297, 0.2489], ["O", 0.0282, 0.0649, 0.245], ["O", 0.3311, 0.9288, 0.7257], ["O", 0.3972, 0.4924, 0.2243], ["Al", 0.6453, 0.807, 0.4325], ["O", 0.8821, 0.93, 0.7858], ["Al", 0.9008, 0.786, 0.4442], ["Al", 0.5573, 0.7798, 0.7407], ["Al", 0.5965, 0.5703, 0.3932], ["O", 0.8165, 0.0009, 0.5195], ["O", 0.4549, 0.9023, 0.447], ["Al", 0.0301, 0.2712, 0.7072], ["Al", 0.0617, 0.0699, 0.8001], ["O", 0.0659, 0.7408, 0.7321], ["O", 0.9737, 0.1789, 0.3466], ["Al", 0.3783, 0.631, 0.6381], ["Al", 0.3197, 0.0815, 0.8404], ["O", 0.0979, 0.7183, 0.3141], ["O", 0.2979, 0.4528, 0.4949], ["N", 0.5687, 0.7376, 0.4958], ["Al", 0.1942, 0.2998, 0.6042], ["O", 0.4664, 0.1786, 0.8065], ["O", 0.9951, 0.9601, 0.8625], ["O", 0.1252, 0.9943, 0.7546], ["O", 0.0076, 0.4377, 0.3069], ["O", 0.0461, 0.4278, 0.7117], ["Al", 0.0322, 0.5653, 0.7309], ["Al", 0.2219, 0.5231, 0.5337], ["Al", 0.3166, 0.3627, 0.7036], ["O", 0.132, 0.0478, 0.3434], ["O", 0.555, 0.9319, 0.5498], ["Al", 0.906, 0.058, 0.4624], ["Al", 0.2478, 0.0567, 0.5929], ["N", 0.2114, 0.6592, 0.3868], ["O", 0.8678, 0.4958, 0.4777], ["Al", 0.8312, 0.8069, 0.6383], ["O", 0.7646, 0.9805, 0.4177], ["Al", 0.9107, 0.2935, 0.3462], ["O", 0.7517, 0.149, 0.605], ["N", 0.4439, 0.5027, 0.6666], ["N", 0.7294, 0.1414, 0.3347], ["Al", 0.2735, 0.0571, 0.7154], ["N", 0.5094, 0.1841, 0.4052], ["O", 0.2103, 0.295, 0.2928], ["O", 0.8337, 0.9179, 0.3218], ["O", 0.4741, 0.4365, 0.8117], ["N", 0.8591, 0.3564, 0.4011], ["Al", 0.3398, 0.6162, 0.3794], ["Al", 0.2165, 0.8156, 0.7727], ["O", 0.2308, 0.9348, 0.4106], ["O", 0.7388, 0.7252, 0.418], ["O", 0.7085, 0.2299, 0.7077], ["Al", 0.9796, 0.8329, 0.7425], ["O", 0.2238, 0.184, 0.8275], ["Al", 0.9184, 0.3461, 0.4684], ["O", 0.6842, 0.711, 0.8554], ["N", 0.313, 0.568, 0.3068], ["Al", 0.259, 0.7929, 0.5716], ["Al", 0.3878, 0.8636, 0.6771], ["Al", 0.7912, 0.7861, 0.281], ["O", 0.9962, 0.9702, 0.4403], ["O", 0.0179, 0.241, 0.4567], ["N", 0.7107, 0.6169, 0.6439], ["O", 0.9696, 0.571, 0.2297], ["O", 0.6362, 0.7355, 0.257], ["Al", 0.67, 0.2423, 0.3731], ["Al", 0.5334, 0.0494, 0.588], ["Al", 0.962, 0.4055, 0.2405], ["O", 0.0384, 0.2121, 0.577], ["O", 0.0111, 0.1638, 0.7598], ["Al", 0.3268, 0.4092, 0.3355], ["O", 0.3505, 0.9737, 0.5748], ["O", 0.1909, 0.6462, 0.7731], ["O", 0.5072, 0.4587, 0.4451], ["O", 0.2589, 0.212, 0.4307], ["O", 0.6808, 0.9473, 0.726], ["Al", 0.4876, 0.5995, 0.2734], ["O", 0.8813, 0.1284, 0.681], ["H", 0.0011, 0.9234, 0.2416], ["H", 0.0752, 0.1257, 0.2178], ["H", 0.5215, 0.0247, 0.2188], ["H", 0.9731, 0.5979, 0.1945], ["H", 0.0557, 0.9678, 0.8893], ["H", 0.3298, 0.0185, 0.9198], ["H", 0.8946, 0.4152, 0.7998], ["H", 0.8913, 0.6377, 0.8009]]}, "structure_after_r2scan": {"lattice_angstrom": [[11.424, 0.0, 0.0], [-5.712, 9.894, 0.0], [0.0, 0.0, 26.61]], "sites_fractional": [["W", 0.1261, 0.7074, 0.0568], ["Se", 0.7917, 0.3729, 0.9951], ["Se", 0.7933, 0.3747, 0.1205], ["W", 0.2932, 0.0412, 0.0581], ["Se", 0.9581, 0.7077, 0.9948], ["Se", 0.9592, 0.7062, 0.1198], ["W", 0.1252, 0.2069, 0.0577], ["Se", 0.7921, 0.8733, 0.9953], ["Se", 0.792, 0.8736, 0.1214], ["W", 0.293, 0.5401, 0.0575], ["Se", 0.9586, 0.2065, 0.9949], ["Se", 0.9589, 0.207, 0.1206], ["W", 0.4599, 0.8731, 0.058], ["Se", 0.1262, 0.54, 0.9943], ["Se", 0.1269, 0.5425, 0.1192], ["W", 0.4594, 0.3737, 0.0584], ["Se", 0.1243, 0.0396, 0.996], ["Se", 0.126, 0.0408, 0.1208], ["W", 0.6259, 0.7067, 0.0583], ["Se", 0.293, 0.3728, 0.9948], ["Se", 0.2913, 0.3728, 0.1203], ["W", 0.7924, 0.0399, 0.0581], ["Se", 0.4602, 0.7069, 0.995], ["Se", 0.4587, 0.706, 0.121], ["W", 0.626, 0.207, 0.0586], ["Se", 0.2942, 0.8745, 0.9953], ["Se", 0.2922, 0.8729, 0.1204], ["W", 0.7915, 0.5399, 0.0575], ["Se", 0.461, 0.2084, 0.9959], ["Se", 0.4592, 0.2071, 0.1215], ["W", 0.9582, 0.8738, 0.0583], ["Se", 0.6248, 0.54, 0.9951], ["Se", 0.6261, 0.5402, 0.1212], ["W", 0.9595, 0.3738, 0.0575], ["Se", 0.626, 0.0407, 0.9955], ["Se", 0.6259, 0.0396, 0.121], ["O", 0.2854, 0.4194, 0.7582], ["O", 0.8664, 0.4691, 0.5816], ["Al", 0.212, 0.3258, 0.4447], ["O", 0.6743, 0.3159, 0.3111], ["O", 0.8934, 0.5179, 0.6855], ["O", 0.0713, 0.4678, 0.5122], ["Al", 0.1497, 0.7641, 0.3809], ["Al", 0.4979, 0.5412, 0.4966], ["Al", 0.8096, 0.0269, 0.3524], ["Al", 0.6853, 0.1832, 0.2749], ["O", 0.642, 0.6669, 0.7484], ["O", 0.8075, 0.6218, 0.2946], ["O", 0.1283, 0.9845, 0.5513], ["Al", 0.4847, 0.2925, 0.556], ["O", 0.1039, 0.7169, 0.5494], ["O", 0.2641, 0.4711, 0.8482], ["O", 0.5295, 0.0643, 0.253], ["O", 0.9102, 0.721, 0.8012], ["O", 0.7211, 0.4932, 0.3843], ["Al", 0.1727, 0.5932, 0.3205], ["Al", 0.8578, 0.8175, 0.8386], ["O", 0.5936, 0.2284, 0.5806], ["O", 0.9038, 0.872, 0.6967], ["O", 0.8153, 0.2462, 0.5133], ["Al", 0.7742, 0.3845, 0.7237], ["O", 0.1768, 0.2749, 0.6703], ["O", 0.4424, 0.7337, 0.696], ["O", 0.1142, 0.4046, 0.216], ["Al", 0.573, 0.6157, 0.8133], ["Al", 0.4204, 0.0095, 0.4217], ["Al", 0.3009, 0.3572, 0.8211], ["O", 0.2815, 0.4356, 0.3929], ["O", 0.2515, 0.9039, 0.8235], ["Al", 0.7711, 0.286, 0.569], ["Al", 0.6674, 0.8432, 0.5546], ["N", 0.5289, 0.4954, 0.3279], ["O", 0.6399, 0.4199, 0.7353], ["O", 0.8994, 0.7418, 0.5067], ["O", 0.439, 0.2146, 0.5004], ["Al", 0.9812, 0.5534, 0.529], ["O", 0.5398, 0.6966, 0.5973], ["O", 0.4698, 0.6904, 0.7959], ["Al", 0.9748, 0.6872, 0.2722], ["O", 0.3298, 0.2376, 0.5905], ["O", 0.525, 0.6851, 0.3947], ["Al", 0.1641, 0.0421, 0.404], ["Al", 0.5012, 0.308, 0.7756], ["O", 0.5416, 0.4725, 0.5517], ["Al", 0.5638, 0.558, 0.6098], ["O", 0.9581, 0.8228, 0.2483], ["O", 0.3191, 0.6993, 0.5288], ["O", 0.9559, 0.7542, 0.6121], ["O", 0.796, 0.9047, 0.6048], ["O", 0.9851, 0.7005, 0.4079], ["Al", 0.2922, 0.5642, 0.7933], ["O", 0.8931, 0.4657, 0.7765], ["O", 0.3029, 0.7339, 0.6291], ["Al", 0.8716, 0.9993, 0.7288], ["O", 0.8208, 0.2669, 0.235], ["O", 0.2895, 0.074, 0.9043], ["Al", 0.8813, 0.0876, 0.5799], ["Al", 0.4718, 0.8168, 0.4993], ["O", 0.2689, 0.4795, 0.595], ["Al", 0.4547, 0.2728, 0.4405], ["Al", 0.7182, 0.0908, 0.6772], ["Al", 0.8625, 0.5783, 0.6299], ["Al", 0.6184, 0.5469, 0.7023], ["O", 0.5449, 0.9948, 0.6516], ["O", 0.3717, 0.2351, 0.727], ["O", 0.234, 0.0178, 0.6545], ["Al", 0.8695, 0.5155, 0.4133], ["Al", 0.0859, 0.1331, 0.3068], ["Al", 0.0207, 0.8173, 0.5514], ["Al", 0.6739, 0.4662, 0.3185], ["Al", 0.2527, 0.4266, 0.247], ["O", 0.0171, 0.0651, 0.248], ["O", 0.3377, 0.9229, 0.724], ["O", 0.4109, 0.4857, 0.2237], ["Al", 0.6592, 0.8053, 0.4325], ["O", 0.8938, 0.921, 0.7849], ["Al", 0.9143, 0.7846, 0.4442], ["Al", 0.5686, 0.7744, 0.7409], ["Al", 0.6108, 0.5701, 0.3923], ["O", 0.8291, 0.997, 0.5206], ["O", 0.4643, 0.9016, 0.4479], ["Al", 0.0388, 0.2648, 0.7064], ["Al", 0.0716, 0.0667, 0.8001], ["O", 0.0713, 0.7338, 0.7327], ["O", 0.9833, 0.1734, 0.347], ["Al", 0.3895, 0.6249, 0.6385], ["Al", 0.3243, 0.0726, 0.8415], ["O", 0.1063, 0.7133, 0.3132], ["O", 0.3103, 0.4498, 0.4943], ["N", 0.58, 0.735, 0.4958], ["Al", 0.2058, 0.2949, 0.6046], ["O", 0.4764, 0.176, 0.8113], ["O", 0.0072, 0.9645, 0.8622], ["O", 0.1347, 0.9889, 0.755], ["O", 0.022, 0.4352, 0.3065], ["O", 0.0557, 0.4216, 0.7109], ["Al", 0.0409, 0.5586, 0.7308], ["Al", 0.2335, 0.5182, 0.5336], ["Al", 0.3267, 0.357, 0.7045], ["O", 0.1351, 0.0403, 0.3418], ["O", 0.5652, 0.9268, 0.5504], ["Al", 0.9185, 0.0569, 0.4633], ["Al", 0.2589, 0.0531, 0.5925], ["N", 0.2273, 0.6618, 0.3846], ["O", 0.8816, 0.4943, 0.4771], ["Al", 0.841, 0.7997, 0.6386], ["O", 0.7762, 0.9799, 0.4197], ["Al", 0.9225, 0.2903, 0.3457], ["O", 0.7614, 0.144, 0.6044], ["N", 0.4545, 0.4971, 0.6671], ["N", 0.7414, 0.1391, 0.3356], ["Al", 0.2802, 0.0514, 0.715], ["N", 0.5208, 0.1821, 0.4044], ["O", 0.225, 0.2954, 0.293], ["O", 0.8196, 0.895, 0.3273], ["O", 0.4845, 0.4335, 0.8125], ["N", 0.8724, 0.3557, 0.4004], ["Al", 0.355, 0.6186, 0.3779], ["Al", 0.2247, 0.8092, 0.7715], ["O", 0.2421, 0.9342, 0.4087], ["O", 0.7508, 0.7213, 0.42], ["O", 0.7196, 0.223, 0.7088], ["Al", 0.9863, 0.8276, 0.7448], ["O", 0.2341, 0.1824, 0.8253], ["Al", 0.9293, 0.3444, 0.4676], ["O", 0.696, 0.7107, 0.8558], ["N", 0.3276, 0.5672, 0.3056], ["Al", 0.2709, 0.7885, 0.5716], ["Al", 0.3988, 0.8582, 0.6769], ["Al", 0.799, 0.7826, 0.2809], ["O", 0.0085, 0.9687, 0.4405], ["O", 0.0311, 0.2396, 0.4563], ["N", 0.7209, 0.6095, 0.6444], ["O", 0.9797, 0.5681, 0.2287], ["O", 0.6496, 0.7316, 0.2518], ["Al", 0.6823, 0.2412, 0.3728], ["Al", 0.5456, 0.0457, 0.5881], ["Al", 0.9755, 0.4039, 0.24], ["O", 0.049, 0.2071, 0.5781], ["O", 0.0175, 0.1566, 0.7591], ["Al", 0.3427, 0.4127, 0.3345], ["O", 0.3615, 0.9695, 0.5758], ["O", 0.2014, 0.6409, 0.7715], ["O", 0.5202, 0.4569, 0.4442], ["O", 0.2703, 0.2105, 0.4284], ["O", 0.692, 0.942, 0.7259], ["Al", 0.5023, 0.5986, 0.2708], ["O", 0.8912, 0.1211, 0.6795], ["H", 0.0092, 0.9221, 0.241], ["H", 0.0124, 0.1184, 0.221], ["H", 0.5175, 0.026, 0.2201], ["H", 0.9681, 0.5857, 0.1937], ["H", 0.0698, 0.9838, 0.8899], ["H", 0.2935, 0.0051, 0.9238], ["H", 0.9028, 0.4107, 0.8018], ["H", 0.9048, 0.6343, 0.8047]]}, "definitions": "The barrier for holes is the channel's valence edge less the insulator's, and that for electrons is the insulator's conduction edge less the channel's. By our own rule, the glass's valence edge passes over one filled level for every 20 anions, which in oxides usually puts it 0.2 to 0.7 eV under the highest, and with nitrogen can put it further. Its conduction edge passes over up to as many empty levels that are spread over fewer than ten atoms.", "run_times": ["r²SCAN and HSE06 on the channel in our DFT code, 2 runs (3 to 12 atoms): 24 to 45 s each on 16 vCPUs (AMD EPYC, Intel Xeon).", "melt, quench and vibrations of the glass with PET-MAD, 6 runs (124 atoms): 1,336 to 3,092 s each on 4 vCPUs (AMD EPYC, Intel Xeon).", "r²SCAN relaxation of the glass in our DFT code, 6 runs (124 atoms): 96 to 401 s each on 16 vCPUs (AMD EPYC, Intel Xeon).", "levels of the glass in our DFT code, once with HSE06 and twice with dielectric-dependent PBE0, 6 runs (124 atoms): 102 to 258 s each on 16 vCPUs (AMD EPYC, Intel Xeon).", "melt and quench of the film with PET-MAD, 16 runs (160 atoms): 1,714 to 3,637 s each on 4 vCPUs (AMD EPYC).", "relaxation of the sheet on the film with PET-MAD and D3, 16 runs (196 atoms): 325 to 859 s each on 4 vCPUs (AMD EPYC, Intel Xeon).", "r²SCAN+rVV10 relaxation of the stack in our DFT code, 16 runs (196 atoms): 58 to 157 s each on 16 vCPUs (AMD EPYC, Intel Xeon)."]}